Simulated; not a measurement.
{"series": "Fluorite oxides with 2 N on anion sites and 1 anion vacancy, in a cell of 32 formula units, as a (001) film at +2% strain", "what_changes": "the host", "about": "These values are gathered from the members' own records, and the series may have further members that aren't given here. A pair of members is compared in the methods that have both. The methods disagree on it if two put it in opposite orders, each by more than any stated margin, and it's otherwise too close to tell if one is within that margin. Signs are counted likewise. A percentage is null where the mean size is within the margin. Agreement between methods doesn't show that they're right.", "quantities": [{"quantity": "the monoclinic (P2₁/c) phase's energy over that of the polar phase in the film's named orientation, in meV per formula unit", "methods_and_checks": ["DFT, from structures that the learned potential PET-MAD proposed. Each semilocal functional has its own relaxations, and any other method is a single point on those of r²SCAN+rVV10. A film is a bulk cell, strained from its own composition's stress-free polar phase. This phase takes its lowest orientation on that plane in r²SCAN+rVV10, while the polar one that it's set against isn't turned. The other methods mostly keep that orientation, which needn't be their lowest. The nearest checks against measurements follow, for r²SCAN+rVV10. The tetragonal phase's energy over the monoclinic's at 0 K, against the heats of that change in hot HfO2 and ZrO2: 28% too high on 2 values (mark 30%); the change is 98% off. This missed our marks. Whether the dopants with which one lab found a high remanent polarisation (Y, La, Sr, Ba, Nd, Sm and Er) favour polar over monoclinic HfO2, at 6.25%, more than those with a low one (Al, Ga, In, Mg, Co and Ni): 42 of 42 pairs go the right way. This met our marks. The order within either group wasn't tested. Which way HfO2's phases move with more Y, Sr, Ba, Mg or Ce, against experiment: 5 of 6 go the right way. This met our marks. The wrong one is Mg's."], "members": [{"member": "Hf0.5Zr0.5O2", "r²SCAN+rVV10": -81.6, "r²SCAN": -97.9, "PBEsol": -95.6, "LDA": -86.0, "HSE06": -106.6}, {"member": "HfO2", "r²SCAN+rVV10": -86.6, "r²SCAN": -103.5, "PBEsol": -99.7, "LDA": -90.4, "HSE06": -102.9}, {"member": "ZrO2", "r²SCAN+rVV10": -72.5, "r²SCAN": -88.1, "PBEsol": -88.5, "LDA": -77.5, "HSE06": -106.8}], "agreement": {"margin": 2.0, "all methods": {"on_each_member's_sign": {"agree": 3, "disagree": 0}, "on_each_pair's_order": {"agree": 0, "disagree": 2, "too_close_to_tell": 1}}, "r²SCAN against r²SCAN+rVV10": {"on_each_member's_sign": {"agree": 3, "disagree": 0}, "on_each_pair's_order": {"agree": 3, "disagree": 0}, "mean_difference": -16.3, "mean_absolute_difference_as_percent_of_the_mean_size": 20.3, "mean_absolute_difference_in_changes_between_members_as_percent_of_their_mean_size": 9.2}, "PBEsol against r²SCAN+rVV10": {"on_each_member's_sign": {"agree": 3, "disagree": 0}, "on_each_pair's_order": {"agree": 3, "disagree": 0}, "mean_difference": -14.4, "mean_absolute_difference_as_percent_of_the_mean_size": 17.9, "mean_absolute_difference_in_changes_between_members_as_percent_of_their_mean_size": 20.6}, "LDA against r²SCAN+rVV10": {"on_each_member's_sign": {"agree": 3, "disagree": 0}, "on_each_pair's_order": {"agree": 3, "disagree": 0}, "mean_difference": -4.4, "mean_absolute_difference_as_percent_of_the_mean_size": 5.5, "mean_absolute_difference_in_changes_between_members_as_percent_of_their_mean_size": 8.5}, "HSE06 against r²SCAN+rVV10": {"on_each_member's_sign": {"agree": 3, "disagree": 0}, "on_each_pair's_order": {"agree": 0, "disagree": 2, "too_close_to_tell": 1}, "mean_difference": -25.2, "mean_absolute_difference_as_percent_of_the_mean_size": 31.4, "mean_absolute_difference_in_changes_between_members_as_percent_of_their_mean_size": 127.7}}}, {"quantity": "the tetragonal (P4₂/nmc) phase's energy over that of the polar phase in the film's named orientation, in meV per formula unit", "methods_and_checks": ["DFT, from structures that the learned potential PET-MAD proposed. Each semilocal functional has its own relaxations, and any other method is a single point on those of r²SCAN+rVV10. A film is a bulk cell, strained from its own composition's stress-free polar phase. This phase takes its lowest orientation on that plane in r²SCAN+rVV10, while the polar one that it's set against isn't turned. The other methods mostly keep that orientation, which needn't be their lowest. The nearest checks against measurements follow, for r²SCAN+rVV10. The tetragonal phase's energy over the monoclinic's at 0 K, against the heats of that change in hot HfO2 and ZrO2: 28% too high on 2 values (mark 30%); the change is 98% off. This missed our marks. Whether the dopants with which one lab found a high remanent polarisation (Y, La, Sr, Ba, Nd, Sm and Er) favour polar over monoclinic HfO2, at 6.25%, more than those with a low one (Al, Ga, In, Mg, Co and Ni): 42 of 42 pairs go the right way. This met our marks. The order within either group wasn't tested. Which way HfO2's phases move with more Y, Sr, Ba, Mg or Ce, against experiment: 5 of 6 go the right way. This met our marks. The wrong one is Mg's."], "members": [{"member": "Hf0.5Zr0.5O2", "note": "No value, as the tetragonal phase distorted past our own limits for counting it as that phase."}, {"member": "HfO2", "note": "Its own record lists a doubt. The cell that is listed as tetragonal is so only on average. It has distorted with the cell's own period, and only 7% of the Hf and Zr that could have eight bonds keep them. An undistorted tetragonal phase would lie higher. In r²SCAN, the tetragonal phase distorted past our own limits for counting it as that phase. In PBEsol, the tetragonal phase distorted past our own limits for counting it as that phase.", "r²SCAN+rVV10": 53.1, "LDA": 55.3, "HSE06": 50.1}, {"member": "ZrO2", "note": "Its own record lists a doubt. The cell that is listed as tetragonal is so only on average. It has distorted with the cell's own period, and only 0% of the Hf and Zr that could have eight bonds keep them. An undistorted tetragonal phase would lie higher.", "r²SCAN+rVV10": -11.5, "r²SCAN": -26.9, "PBEsol": -27.9, "LDA": -12.8, "HSE06": -42.9}], "agreement": {"margin": 2.0, "all methods": {"on_each_member's_sign": {"agree": 2, "disagree": 0}, "on_each_pair's_order": {"agree": 1, "disagree": 0}}, "LDA against r²SCAN+rVV10": {"on_each_member's_sign": {"agree": 2, "disagree": 0}, "on_each_pair's_order": {"agree": 1, "disagree": 0}, "mean_difference": 0.45, "mean_absolute_difference_as_percent_of_the_mean_size": 5.4, "mean_absolute_difference_in_changes_between_members_as_percent_of_their_mean_size": 5.4}, "HSE06 against r²SCAN+rVV10": {"on_each_member's_sign": {"agree": 2, "disagree": 0}, "on_each_pair's_order": {"agree": 1, "disagree": 0}, "mean_difference": -17.2, "mean_absolute_difference_as_percent_of_the_mean_size": 53.3, "mean_absolute_difference_in_changes_between_members_as_percent_of_their_mean_size": 44.0}}}, {"quantity": "the best-oriented polar phase's energy over that of the polar phase in the film's named orientation, in meV per formula unit", "methods_and_checks": ["DFT, from structures that the learned potential PET-MAD proposed. Each semilocal functional has its own relaxations, and any other method is a single point on those of r²SCAN+rVV10. A film is a bulk cell, strained from its own composition's stress-free polar phase. This phase takes its lowest orientation on that plane in r²SCAN+rVV10, while the polar one that it's set against isn't turned. The other methods mostly keep that orientation, which needn't be their lowest. The nearest checks against measurements follow, for r²SCAN+rVV10. The tetragonal phase's energy over the monoclinic's at 0 K, against the heats of that change in hot HfO2 and ZrO2: 28% too high on 2 values (mark 30%); the change is 98% off. This missed our marks. Whether the dopants with which one lab found a high remanent polarisation (Y, La, Sr, Ba, Nd, Sm and Er) favour polar over monoclinic HfO2, at 6.25%, more than those with a low one (Al, Ga, In, Mg, Co and Ni): 42 of 42 pairs go the right way. This met our marks. The order within either group wasn't tested. Which way HfO2's phases move with more Y, Sr, Ba, Mg or Ce, against experiment: 5 of 6 go the right way. This met our marks. The wrong one is Mg's."], "members": [{"member": "Hf0.5Zr0.5O2", "r²SCAN+rVV10": -15.9, "r²SCAN": -15.7, "PBEsol": -14.6, "LDA": -14.6, "HSE06": -14.6}, {"member": "HfO2", "r²SCAN+rVV10": -17.1, "r²SCAN": -16.9, "PBEsol": -15.6, "LDA": -15.7, "HSE06": -13.0}, {"member": "ZrO2", "r²SCAN+rVV10": -15.1, "r²SCAN": -14.9, "PBEsol": -14.0, "LDA": -13.8, "HSE06": -16.0}], "agreement": {"margin": 2.0, "all methods": {"on_each_member's_sign": {"agree": 3, "disagree": 0}, "on_each_pair's_order": {"agree": 0, "disagree": 0, "too_close_to_tell": 3}}, "r²SCAN against r²SCAN+rVV10": {"on_each_member's_sign": {"agree": 3, "disagree": 0}, "on_each_pair's_order": {"agree": 0, "disagree": 0, "too_close_to_tell": 3}, "mean_difference": 0.2, "mean_absolute_difference_as_percent_of_the_mean_size": 1.2, "mean_absolute_difference_in_changes_between_members_as_percent_of_their_mean_size": null}, "PBEsol against r²SCAN+rVV10": {"on_each_member's_sign": {"agree": 3, "disagree": 0}, "on_each_pair's_order": {"agree": 0, "disagree": 0, "too_close_to_tell": 3}, "mean_difference": 1.3, "mean_absolute_difference_as_percent_of_the_mean_size": 8.1, "mean_absolute_difference_in_changes_between_members_as_percent_of_their_mean_size": null}, "LDA against r²SCAN+rVV10": {"on_each_member's_sign": {"agree": 3, "disagree": 0}, "on_each_pair's_order": {"agree": 0, "disagree": 0, "too_close_to_tell": 3}, "mean_difference": 1.33, "mean_absolute_difference_as_percent_of_the_mean_size": 8.3, "mean_absolute_difference_in_changes_between_members_as_percent_of_their_mean_size": null}, "HSE06 against r²SCAN+rVV10": {"on_each_member's_sign": {"agree": 3, "disagree": 0}, "on_each_pair's_order": {"agree": 0, "disagree": 0, "too_close_to_tell": 3}, "mean_difference": 1.5, "mean_absolute_difference_as_percent_of_the_mean_size": 13.1, "mean_absolute_difference_in_changes_between_members_as_percent_of_their_mean_size": null}}}, {"quantity": "the polar phase's gap, in eV", "methods_and_checks": ["DFT, from structures that the learned potential PET-MAD proposed. Each semilocal functional has its own relaxations, and any other method is a single point on those of r²SCAN+rVV10. A film is a bulk cell, strained from its own composition's stress-free polar phase. The gap counts a defect's level. The nearest checks against measurements follow. The HSE06 gap, against a film of Hf0.5Zr0.5O2: 6% too high on 1 value (mark 10%). This met our marks."], "members": [{"member": "Hf0.5Zr0.5O2", "r²SCAN+rVV10": 3.46, "r²SCAN": 3.53, "PBEsol": 3.11, "LDA": 3.06, "HSE06": 4.43}, {"member": "HfO2", "r²SCAN+rVV10": 3.61, "r²SCAN": 3.69, "PBEsol": 3.23, "LDA": 3.19, "HSE06": 4.59}, {"member": "ZrO2", "r²SCAN+rVV10": 3.48, "r²SCAN": 3.55, "PBEsol": 3.13, "LDA": 3.08, "HSE06": 4.45}], "agreement": {"margin": 0.03, "all methods": {"on_each_member's_sign": {"agree": 3, "disagree": 0}, "on_each_pair's_order": {"agree": 2, "disagree": 0, "too_close_to_tell": 1}}, "r²SCAN against r²SCAN+rVV10": {"on_each_member's_sign": {"agree": 3, "disagree": 0}, "on_each_pair's_order": {"agree": 2, "disagree": 0, "too_close_to_tell": 1}, "mean_difference": 0.0733, "mean_absolute_difference_as_percent_of_the_mean_size": 2.1, "mean_absolute_difference_in_changes_between_members_as_percent_of_their_mean_size": 6.7}, "PBEsol against r²SCAN+rVV10": {"on_each_member's_sign": {"agree": 3, "disagree": 0}, "on_each_pair's_order": {"agree": 2, "disagree": 0, "too_close_to_tell": 1}, "mean_difference": -0.36, "mean_absolute_difference_as_percent_of_the_mean_size": 10.2, "mean_absolute_difference_in_changes_between_members_as_percent_of_their_mean_size": 20.0}, "LDA against r²SCAN+rVV10": {"on_each_member's_sign": {"agree": 3, "disagree": 0}, "on_each_pair's_order": {"agree": 2, "disagree": 0, "too_close_to_tell": 1}, "mean_difference": -0.407, "mean_absolute_difference_as_percent_of_the_mean_size": 11.6, "mean_absolute_difference_in_changes_between_members_as_percent_of_their_mean_size": 13.3}, "HSE06 against r²SCAN+rVV10": {"on_each_member's_sign": {"agree": 3, "disagree": 0}, "on_each_pair's_order": {"agree": 2, "disagree": 0, "too_close_to_tell": 1}, "mean_difference": 0.973, "mean_absolute_difference_as_percent_of_the_mean_size": 27.7, "mean_absolute_difference_in_changes_between_members_as_percent_of_their_mean_size": 6.7}}}, {"quantity": "the barrier to uniform reversal by the tetragonal structure, in meV per formula unit", "methods_and_checks": ["DFT, from structures that the learned potential PET-MAD proposed. Each semilocal functional has its own relaxations, and any other method is a single point on those of r²SCAN+rVV10. A film is a bulk cell, strained from its own composition's stress-free polar phase. A barrier is its top over the starting state, so it leaves out the larger climb from any lower structure on the way. Barriers have no measured values. The nearest checks against measurements follow, for r²SCAN+rVV10. The steepest slope of a uniform reversal's energy against its polarisation, on the route where it's least, against the coercive fields along c of (111) HfO2 films with Ce, Y or Zr: 7.7 times as large on 5 values (mark 50%). This missed our marks. Films switch by nuclei and moving walls."], "members": [{"member": "Hf0.5Zr0.5O2", "note": "Its own record lists a doubt. In r²SCAN the band by the tetragonal structure falls into another phase, and has its top between two forms of that, so its top (38.5 meV per formula unit) isn't counted as this route's barrier. In PBEsol the band by the tetragonal structure falls into another phase, and has its top between two forms of that, so its top (40.2 meV per formula unit) isn't counted as this route's barrier. In r²SCAN+rVV10 and LDA the band by the tetragonal structure turns sharply at its highest image, which thus wasn't climbing when the band ended. So that barrier is only that image's height, and may be no saddle's.", "r²SCAN+rVV10": 53.9, "LDA": 55.1, "HSE06": 55.7}, {"member": "HfO2", "note": "No value, for a reason that its own record gives."}, {"member": "ZrO2", "note": "Its own record lists a doubt. In r²SCAN+rVV10 the band by the tetragonal structure passes through a structure 29 meV per formula unit below both polar states. The barrier that is given counts from the start, and the climb out of that structure is larger. In r²SCAN the band by the tetragonal structure falls into another phase, and has its top between two forms of that, so its top (26.5 meV per formula unit) isn't counted as this route's barrier. In PBEsol the band by the tetragonal structure falls into another phase, and has its top between two forms of that, so its top (28.6 meV per formula unit) isn't counted as this route's barrier.", "r²SCAN+rVV10": 25.3, "LDA": 33.6, "HSE06": 12.1}], "agreement": {"margin": 2.0, "all methods": {"on_each_member's_sign": {"agree": 2, "disagree": 0}, "on_each_pair's_order": {"agree": 1, "disagree": 0}}, "LDA against r²SCAN+rVV10": {"on_each_member's_sign": {"agree": 2, "disagree": 0}, "on_each_pair's_order": {"agree": 1, "disagree": 0}, "mean_difference": 4.75, "mean_absolute_difference_as_percent_of_the_mean_size": 12.0, "mean_absolute_difference_in_changes_between_members_as_percent_of_their_mean_size": 24.8}, "HSE06 against r²SCAN+rVV10": {"on_each_member's_sign": {"agree": 2, "disagree": 0}, "on_each_pair's_order": {"agree": 1, "disagree": 0}, "mean_difference": -5.7, "mean_absolute_difference_as_percent_of_the_mean_size": 18.9, "mean_absolute_difference_in_changes_between_members_as_percent_of_their_mean_size": 52.4}}}, {"quantity": "the barrier to uniform reversal across the cation planes, in meV per formula unit", "methods_and_checks": ["DFT, from structures that the learned potential PET-MAD proposed. Each semilocal functional has its own relaxations, and any other method is a single point on those of r²SCAN+rVV10. A film is a bulk cell, strained from its own composition's stress-free polar phase. A barrier is its top over the starting state, so it leaves out the larger climb from any lower structure on the way. Barriers have no measured values. The nearest checks against measurements follow, for r²SCAN+rVV10. The steepest slope of a uniform reversal's energy against its polarisation, on the route where it's least, against the coercive fields along c of (111) HfO2 films with Ce, Y or Zr: 7.7 times as large on 5 values (mark 50%). This missed our marks. Films switch by nuclei and moving walls."], "members": [{"member": "Hf0.5Zr0.5O2", "r²SCAN+rVV10": 172.7, "r²SCAN": 188.5, "PBEsol": 171.6, "LDA": 164.0, "HSE06": 206.8}, {"member": "HfO2", "r²SCAN+rVV10": 187.4, "r²SCAN": 202.1, "PBEsol": 184.3, "LDA": 178.2, "HSE06": 217.7}, {"member": "ZrO2", "r²SCAN+rVV10": 155.4, "r²SCAN": 169.9, "PBEsol": 154.8, "LDA": 147.7, "HSE06": 191.4}], "agreement": {"margin": 2.0, "all methods": {"on_each_member's_sign": {"agree": 3, "disagree": 0}, "on_each_pair's_order": {"agree": 3, "disagree": 0}}, "r²SCAN against r²SCAN+rVV10": {"on_each_member's_sign": {"agree": 3, "disagree": 0}, "on_each_pair's_order": {"agree": 3, "disagree": 0}, "mean_difference": 15.0, "mean_absolute_difference_as_percent_of_the_mean_size": 8.7, "mean_absolute_difference_in_changes_between_members_as_percent_of_their_mean_size": 4.1}, "PBEsol against r²SCAN+rVV10": {"on_each_member's_sign": {"agree": 3, "disagree": 0}, "on_each_pair's_order": {"agree": 3, "disagree": 0}, "mean_difference": -1.6, "mean_absolute_difference_as_percent_of_the_mean_size": 0.9, "mean_absolute_difference_in_changes_between_members_as_percent_of_their_mean_size": 7.8}, "LDA against r²SCAN+rVV10": {"on_each_member's_sign": {"agree": 3, "disagree": 0}, "on_each_pair's_order": {"agree": 3, "disagree": 0}, "mean_difference": -8.53, "mean_absolute_difference_as_percent_of_the_mean_size": 5.0, "mean_absolute_difference_in_changes_between_members_as_percent_of_their_mean_size": 4.7}, "HSE06 against r²SCAN+rVV10": {"on_each_member's_sign": {"agree": 3, "disagree": 0}, "on_each_pair's_order": {"agree": 3, "disagree": 0}, "mean_difference": 33.5, "mean_absolute_difference_as_percent_of_the_mean_size": 19.5, "mean_absolute_difference_in_changes_between_members_as_percent_of_their_mean_size": 17.8}}}, {"quantity": "the barrier on the lowest free path found, in meV per formula unit", "methods_and_checks": ["DFT, from structures that the learned potential PET-MAD proposed. Each semilocal functional has its own relaxations, and any other method is a single point on those of r²SCAN+rVV10. A film is a bulk cell, strained from its own composition's stress-free polar phase. A barrier is its top over the starting state, so it leaves out the larger climb from any lower structure on the way. On a free path the rows of atoms needn't reverse in step, so its barrier depends on the cell's size. The main method is r²SCAN+rVV10. The other methods have only the saddle that is highest in the main one. Barriers have no measured values. The nearest checks against measurements follow, for r²SCAN+rVV10. The steepest slope of a uniform reversal's energy against its polarisation, on the route where it's least, against the coercive fields along c of (111) HfO2 films with Ce, Y or Zr: 7.7 times as large on 5 values (mark 50%). This missed our marks. Films switch by nuclei and moving walls."], "members": [{"member": "Hf0.5Zr0.5O2", "note": "Its own record lists a doubt. In PET-MAD the free path passes through a structure 35 meV per formula unit below both polar states. The barrier that is given counts from the start, and the climb out of that structure is larger. On the free path HSE06 has only a point at the r²SCAN+rVV10 top, and is much lower there. Its own top may lie elsewhere on that path and be higher.", "r²SCAN+rVV10": 27.7, "r²SCAN": 21.4, "PBEsol": 22.3, "LDA": 29.7, "HSE06": 17.3}, {"member": "HfO2", "note": "Its rows are in step at its top. Its own record lists a doubt. In PET-MAD the free path passes through a structure 78 meV per formula unit below both polar states. The barrier that is given counts from the start, and the climb out of that structure is larger.", "r²SCAN+rVV10": 28.5, "r²SCAN": 23.4, "PBEsol": 28.0, "LDA": 35.5, "HSE06": 26.3}, {"member": "ZrO2", "note": "Its own record lists a doubt. In PET-MAD the free path passes through a structure 54 meV per formula unit below both polar states. The barrier that is given counts from the start, and the climb out of that structure is larger. The structure found as the free path's top lies no higher than an end of its path in HSE06 (6.4 meV per formula unit), so it's no top there, and isn't given as a barrier.", "r²SCAN+rVV10": 18.8, "r²SCAN": 13.0, "PBEsol": 15.1, "LDA": 22.2}], "agreement": {"margin": 2.0, "all methods": {"on_each_member's_sign": {"agree": 3, "disagree": 0}, "on_each_pair's_order": {"agree": 2, "disagree": 0, "too_close_to_tell": 1}}, "r²SCAN against r²SCAN+rVV10": {"on_each_member's_sign": {"agree": 3, "disagree": 0}, "on_each_pair's_order": {"agree": 2, "disagree": 0, "too_close_to_tell": 1}, "mean_difference": -5.73, "mean_absolute_difference_as_percent_of_the_mean_size": 22.9, "mean_absolute_difference_in_changes_between_members_as_percent_of_their_mean_size": 12.4}, "PBEsol against r²SCAN+rVV10": {"on_each_member's_sign": {"agree": 3, "disagree": 0}, "on_each_pair's_order": {"agree": 2, "disagree": 0, "too_close_to_tell": 1}, "mean_difference": -3.2, "mean_absolute_difference_as_percent_of_the_mean_size": 12.8, "mean_absolute_difference_in_changes_between_members_as_percent_of_their_mean_size": 50.5}, "LDA against r²SCAN+rVV10": {"on_each_member's_sign": {"agree": 3, "disagree": 0}, "on_each_pair's_order": {"agree": 2, "disagree": 0, "too_close_to_tell": 1}, "mean_difference": 4.13, "mean_absolute_difference_as_percent_of_the_mean_size": 16.5, "mean_absolute_difference_in_changes_between_members_as_percent_of_their_mean_size": 51.5}, "HSE06 against r²SCAN+rVV10": {"on_each_member's_sign": {"agree": 2, "disagree": 0}, "on_each_pair's_order": {"agree": 0, "disagree": 0, "too_close_to_tell": 1}, "mean_difference": -6.3, "mean_absolute_difference_as_percent_of_the_mean_size": 22.4, "mean_absolute_difference_in_changes_between_members_as_percent_of_their_mean_size": null}}}, {"quantity": "the polarisation that reverses by the tetragonal structure, in μC/cm²", "methods_and_checks": ["DFT, from structures that the learned potential PET-MAD proposed. Each semilocal functional has its own relaxations, and any other method is a single point on those of r²SCAN+rVV10. A film is a bulk cell, strained from its own composition's stress-free polar phase. The nearest checks against measurements follow, for r²SCAN+rVV10. The polarisation by the tetragonal route, against spontaneous ones inferred from Y-doped HfO2 films: 12% off on 3 values (mark 20%). This met our marks. That polarisation, against √3 times the remanent one of (111) HfO2 films with Ce, Y or Zr: 2.1 times as large on 5 values (mark 20%); the changes are 46% off; 2 of 2 go the right way. This missed our marks. A remanent value counts only the part of a film that is polar and switches."], "members": [{"member": "Hf0.5Zr0.5O2", "r²SCAN+rVV10": 42.5, "r²SCAN": 40.0, "PBEsol": 43.4, "LDA": 46.4}, {"member": "HfO2", "r²SCAN+rVV10": 43.2, "r²SCAN": 40.8, "PBEsol": 43.8, "LDA": 47.0}, {"member": "ZrO2", "r²SCAN+rVV10": 41.8, "r²SCAN": 39.2, "PBEsol": 43.0, "LDA": 46.1}], "agreement": {"margin": 0.3, "all methods": {"on_each_member's_sign": {"agree": 3, "disagree": 0}, "on_each_pair's_order": {"agree": 2, "disagree": 0, "too_close_to_tell": 1}}, "r²SCAN against r²SCAN+rVV10": {"on_each_member's_sign": {"agree": 3, "disagree": 0}, "on_each_pair's_order": {"agree": 3, "disagree": 0}, "mean_difference": -2.5, "mean_absolute_difference_as_percent_of_the_mean_size": 5.9, "mean_absolute_difference_in_changes_between_members_as_percent_of_their_mean_size": 14.3}, "PBEsol against r²SCAN+rVV10": {"on_each_member's_sign": {"agree": 3, "disagree": 0}, "on_each_pair's_order": {"agree": 3, "disagree": 0}, "mean_difference": 0.9, "mean_absolute_difference_as_percent_of_the_mean_size": 2.1, "mean_absolute_difference_in_changes_between_members_as_percent_of_their_mean_size": 42.9}, "LDA against r²SCAN+rVV10": {"on_each_member's_sign": {"agree": 3, "disagree": 0}, "on_each_pair's_order": {"agree": 2, "disagree": 0, "too_close_to_tell": 1}, "mean_difference": 4.0, "mean_absolute_difference_as_percent_of_the_mean_size": 9.4, "mean_absolute_difference_in_changes_between_members_as_percent_of_their_mean_size": 35.7}}}, {"quantity": "the polarisation that reverses across the cation planes, in μC/cm²", "methods_and_checks": ["DFT, from structures that the learned potential PET-MAD proposed. Each semilocal functional has its own relaxations, and any other method is a single point on those of r²SCAN+rVV10. A film is a bulk cell, strained from its own composition's stress-free polar phase. The nearest checks against measurements follow, for r²SCAN+rVV10. The polarisation by the tetragonal route, against spontaneous ones inferred from Y-doped HfO2 films: 12% off on 3 values (mark 20%). This met our marks. That polarisation, against √3 times the remanent one of (111) HfO2 films with Ce, Y or Zr: 2.1 times as large on 5 values (mark 20%); the changes are 46% off; 2 of 2 go the right way. This missed our marks. A remanent value counts only the part of a film that is polar and switches."], "members": [{"member": "Hf0.5Zr0.5O2", "r²SCAN+rVV10": 69.6, "r²SCAN": 71.5, "PBEsol": 69.1, "LDA": 67.9}, {"member": "HfO2", "r²SCAN+rVV10": 70.0, "r²SCAN": 71.6, "PBEsol": 69.4, "LDA": 68.1}, {"member": "ZrO2", "r²SCAN+rVV10": 69.2, "r²SCAN": 71.2, "PBEsol": 68.7, "LDA": 67.3}], "agreement": {"margin": 0.3, "all methods": {"on_each_member's_sign": {"agree": 3, "disagree": 0}, "on_each_pair's_order": {"agree": 1, "disagree": 0, "too_close_to_tell": 2}}, "r²SCAN against r²SCAN+rVV10": {"on_each_member's_sign": {"agree": 3, "disagree": 0}, "on_each_pair's_order": {"agree": 1, "disagree": 0, "too_close_to_tell": 2}, "mean_difference": 1.83, "mean_absolute_difference_as_percent_of_the_mean_size": 2.6, "mean_absolute_difference_in_changes_between_members_as_percent_of_their_mean_size": 50.0}, "PBEsol against r²SCAN+rVV10": {"on_each_member's_sign": {"agree": 3, "disagree": 0}, "on_each_pair's_order": {"agree": 2, "disagree": 0, "too_close_to_tell": 1}, "mean_difference": -0.533, "mean_absolute_difference_as_percent_of_the_mean_size": 0.8, "mean_absolute_difference_in_changes_between_members_as_percent_of_their_mean_size": 12.5}, "LDA against r²SCAN+rVV10": {"on_each_member's_sign": {"agree": 3, "disagree": 0}, "on_each_pair's_order": {"agree": 2, "disagree": 0, "too_close_to_tell": 1}, "mean_difference": -1.83, "mean_absolute_difference_as_percent_of_the_mean_size": 2.6, "mean_absolute_difference_in_changes_between_members_as_percent_of_their_mean_size": 25.0}}}]}